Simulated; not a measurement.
{"formula": "KLu5S8", "space_group": "C2/m", "property": "effective masses", "method": {"name": "r²SCAN+rVV10 without spin–orbit coupling or phonons, as the bare bands' conductivity masses, averaged over each edge's carriers at 300 K", "program": "The DFT code and BoltzTraP2 26.3.1", "known_error": "In our tests against HSE06 with spin–orbit coupling, r²SCAN's mean masses were 8% off for the electrons of 12 semiconductors and 13% off for the holes of nine, which were mostly too light."}, "notes": ["A carrier's mass is the harmonic mean over directions.", "The distance to the next band is the least at one k-point, among the states within 0.1 eV of the edge.", "Coordinates of k are in the reciprocal axes of the conventional cell.", "The remaining notes are on the crystal's structure and ground state.", "The gap in r²SCAN+rVV10 is typically 20 to 30% too narrow, by our tests."], "values": {"electron_mass_mₑ": 0.56, "electron_masses_by_direction_mₑ": {"along b": 0.26, "at 31° from the normal to the ab plane": 1.1, "at 9° from [10−1]": 1.8}, "electron_density_of_states_mass_mₑ": 0.75, "effective_density_of_conduction_states_at_300_K_per_cm3": 1.6e+19, "conduction_bottom_at": "zone-boundary point k = (1, 0, 0)", "distance_to_the_next_conduction_band_eV": 0.52, "hole_mass_mₑ": 0.99, "hole_masses_by_direction_mₑ": {"along b": 0.65, "at 11° from [101]": 1.0, "at 24° from c": 1.9}, "hole_density_of_states_mass_mₑ": 1.4, "effective_density_of_valence_states_at_300_K_per_cm3": 4e+19, "valence_top_at": "Γ", "distance_to_the_next_valence_band_eV": 0.0}, "structure": {"cell": {"a": 19.806, "b": 3.868, "c": 9.307, "beta": 104.48}, "sites": [["K", "2a", 0, 0, 0], ["Lu", "2d", 0, 0.5, 0.5], ["Lu", "4i", 0.1548, 0, 0.445], ["Lu", "4i", 0.2021, 0, 0.8412], ["S", "4i", 0.0785, 0, 0.646], ["S", "4i", 0.2714, 0, 0.3553], ["S", "4i", 0.3313, 0, 0.0034], ["S", "4i", 0.421, 0, 0.6976]], "relaxed_in": "r²SCAN+rVV10", "starting_structure": "a calculated one from the Open Quantum Materials Database"}, "ground_state": {"method": "r²SCAN+rVV10", "program": "dft", "energy_above_hull_meV_per_atom": 27, "magnetic_order": "none"}, "run_times": {"this_property": ["r²SCAN+rVV10 single point with band energies, 6 runs (14 atoms, 36 k-points): from 9 s (bands at 60 k-points) to 23 s (bands at 320 k-points) on 16 vCPUs, summing to 99 s.", "BoltzTraP2, band interpolation and Boltzmann transport (14 atoms, 6 bands, 699 irreducible k-points): 33 s on 4 vCPUs (AMD EPYC).", "Together these used 29 vCPU-minutes."]}}